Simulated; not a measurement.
{"formula": "Ti12MoSn3", "space_group": "Pmmm", "property": "magnetic ground state among collinear orders", "method": {"name": "r²SCAN", "program": "dft", "known_error": "On metals with no moment on V to Ni or in an f shell in our tests, it told rightly whether a magnet has a net moment or is an antiferromagnet in 4 of 7, gave moments to 7 of 18 that have no magnetic order, and made weak magnets' moments several times too large. Its competing phases and elements may have used any of our builds. Put on one zero, their energies agreed within 0.13 meV per atom in nine of ten, but about one magnetic run in fifty ended in another state."}, "notes": ["The moments are spins alone, and a site's is that within a sphere whose radius is about 0.4 of its atom's shortest bond.", "A label such as Ti1 counts that element's sites, in the structure's order.", "The values with spin–orbit coupling rest on a further run, with no atom moved and the spins started along c. All the others leave it out.", "r²SCAN can give a metal moments that are too large, or that the real one lacks, and can choose the wrong order."], "caution": "Some of these results are doubtful; see the notes after them.", "structure": {"cell": {"a": 5.264, "b": 5.258, "c": 10.247}, "sites": [["Ti", "2m", 0, 0.255, 0], ["Ti", "2n", 0, 0.2501, 0.5], ["Ti", "2s", 0.5, 0, 0.1214], ["Ti", "2s", 0.5, 0, 0.3765], ["Ti", "4x", 0.2514, 0.5, 0.2322], ["Mo", "1f", 0.5, 0.5, 0], ["Sn", "1h", 0.5, 0.5, 0.5], ["Sn", "2q", 0, 0, 0.2506]], "relaxed_in": "r²SCAN", "starting_structure": "a calculated one from the Alexandria database"}, "values": {"magnetic_order": "antiferromagnetic", "kind_of_order_is_decided_in_this_method": false, "net_moment_μB_per_formula_unit": 0.0, "site_moments_μB": {"Ti1": [0.52, -0.52], "Ti3": [0.1, -0.1], "Ti4": [0.68, -0.68], "Ti5": [0.39, -0.39], "Mo": [0.04, -0.04], "Sn2": [0.04, -0.04]}, "with_spin_orbit": {"sizes_of_spin_moments_μB": {"Ti": {"from": 0.0, "to": 0.67}}}, "without_it_on_the_same_k_points": {"sizes_of_spin_moments_μB": {"Ti": {"from": 0.0, "to": 0.67}}}, "list_of_orders": [{"order": "spins opposed in none of the Ti3–Ti3 pairs at 2.49 Å, none of the Ti4–Ti4 pairs at 2.52 Å, all of the Ti3–Ti4 pairs at 2.64 Å, none of the Ti1–Ti5 pairs at 3.03 Å and all of the Ti3–Ti5 pairs at 3.14 Å", "energy_meV_per_magnetic_atom": 0}, {"order": "the ground state's order (spins opposed in all of the Ti4–Ti4 pairs at 2.52 Å and none of the Ti1–Ti5 pairs at 3.03 Å)", "energy_meV_per_magnetic_atom": 0.7}, {"order": "spins opposed in all of the Ti4–Ti4 pairs at 2.52 Å, none of the Ti3–Ti4 pairs at 2.64 Å, none of the Ti1–Ti5 pairs at 3.03 Å and all of the Ti3–Ti5 pairs at 3.14 Å (0.1 μB on Mo)", "energy_meV_per_magnetic_atom": 6.9}, {"order": "spins opposed in all of the Ti3–Ti3 pairs at 2.49 Å, all of the Ti4–Ti4 pairs at 2.52 Å, none of the Ti3–Ti4 pairs at 2.64 Å, all of the Mo–Ti5 pairs at 2.73 Å, none of the Ti1–Ti5 pairs at 3.03 Å and half of the Ti3–Ti5 pairs at 3.14 Å (0.3 μB on Mo)", "energy_meV_per_magnetic_atom": 25}]}, "ground_state": {"method": "r²SCAN", "program": "dft", "energy_above_hull_meV_per_atom": 27}, "notes_on_the_results": {"notes": ["By their coarse meshes of k-points, the list's energies can be several meV off.", "The magnetic order is undecided, since the lowest states are too close to rank with confidence. One of them has a net moment of 5.5 μB per formula unit, and the values are for another. Spins are opposed in all of the Ti4–Ti4 pairs at 2.53 Å and in none of the Ti1–Ti1 pairs at 2.58 Å.", "This is the lowest state found from 55 collinear starts. The list's distances and energies, per magnetic atom, are from rougher runs with fewer k-points, on the structure relaxed from parallel spins. With the two compared states relaxed and with the full k-points, this state lies 0.5 meV per magnetic atom below the state that parallel spins led to. The order that is lowest in the list ends 0.5 meV per magnetic atom above this one. Some spins of a parallel start turned over by themselves, so there is no relaxed parallel state to compare with. The list leaves out further states, from +10.3 up. The atoms that count as magnetic here are 2/3 of the Ti."]}}